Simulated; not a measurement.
{"formula": "RbCdF3", "space_group": "Pm-3m", "property": "Seebeck coefficient against doping and temperature", "of": {"carriers": "holes"}, "method": {"name": "Boltzmann equation at a constant relaxation time, on HSE06's bands with spin–orbit coupling, as our own script fitted them to its levels and r²SCAN's", "program": "The DFT code and BoltzTraP2 26.3.1", "known_error": "In our only tests with gaps over 1 eV in r²SCAN, on three oxides and TiCoSb, whose gaps reach 2.2 eV, it fell short of all 14 measured coefficients, typically by a third."}, "notes": ["BoltzTraP2 interpolated the bands from 153 k-points that symmetry leaves distinct, and misses further points near the edges by about 1 meV.", "Each mass is that of one parabolic band with as many holes and the same conductivity or Seebeck coefficient.", "While one sign of carrier conducts, the coefficient depends on how the relaxation time changes with energy, and not on its length. The second set of values has scattering in proportion to the density of states, which in doped crystals missed measurements by more, nearly always falling short, and sometimes had the wrong sign.", "Doping only moves the Fermi level in the static crystal's bands, which is crude at 10²¹ per cm³. Phonon drag and polarons are left out, and whether the crystal can be so doped or so heated isn't calculated.", "The remaining notes are on the crystal's structure and ground state.", "The gap of a halide in r²SCAN is typically 25 to 35% too narrow, by our tests."], "caution": "Some of these results are doubtful; see the notes after them.", "structure": {"cell": {"a": 4.415}, "sites": [["Rb", "1a", 0, 0, 0], ["Cd", "1b", 0.5, 0.5, 0.5], ["F", "3c", 0, 0.5, 0.5]], "relaxed_in": "r²SCAN", "starting_structure": "a calculated one from the Materials Project"}, "values": {"net_doping_per_cm3": [1e+18, 1e+19, 1e+20, 1e+21], "seebeck_coefficient_microvolt_per_K": {"300 K": [694, 496, 297, 104], "600 K": [751, 552, 354, 156], "900 K": [783, 584, 386, 187]}, "seebeck_coefficient_with_scattering_by_density_of_states_microvolt_per_K": {"300 K": [692, 493, 296, 104], "600 K": [751, 553, 355, 158], "900 K": [784, 586, 387, 189]}, "conductivity_over_relaxation_time_1e18_per_ohm_m_s": {"300 K": [0.028, 0.28, 2.8, 27], "600 K": [0.027, 0.27, 2.7, 26], "900 K": [0.026, 0.26, 2.6, 25]}, "fermi_level_below_the_valence_band_top_eV": {"300 K": [-0.16, -0.1, -0.04, 0.06], "600 K": [-0.35, -0.23, -0.11, 0.04], "900 K": [-0.56, -0.38, -0.2, 0.01]}, "conductivity_mass_in_electron_masses": {"300 K": [1.0, 1.0, 1.0, 1.1], "600 K": [1.1, 1.1, 1.1, 1.1], "900 K": [1.1, 1.1, 1.1, 1.1]}, "seebeck_mass_in_electron_masses": {"300 K": [4.7, 4.7, 4.6, 3.8], "600 K": [3.7, 3.7, 3.6, 3.2], "900 K": [3.1, 3.1, 3.1, 2.9]}, "highest_power_factor_over_relaxation_time_1e10_W_per_m_K2_s": {"300 K": 35, "600 K": 64, "900 K": 89}, "doping_at_that_power_factor_per_cm3": {"300 K": 4e+20, "600 K": 8e+20, "900 K": 1e+21}, "seebeck_coefficient_at_that_power_factor_microvolt_per_K": {"300 K": 172, "600 K": 172, "900 K": 187}, "gap_of_these_bands_eV": 5.22}, "ground_state": {"method": "r²SCAN", "program": "dft", "energy_above_hull_meV_per_atom": 0, "magnetic_order": "none"}, "notes_on_the_results": {"notes": ["The bands are r²SCAN's, corrected by a fit to HSE06's own levels at 56 k-points. Near the edges the fit misses a point that is left out of it by about 1 meV, on average.", "The bands have a gap of 5.22 eV, against a gap of 3.95 eV in r²SCAN with spin–orbit coupling.", "Within 0.3 eV of their top, the valence bands have maxima at R (one valley, shared by 2 bands). Valleys with a barrier of under 15 meV between them count as one.", "The highest power factor is sought among the dopings of 10¹⁷ to 10²¹ per cm³ that give the coefficient the carriers' own sign, and leave the Fermi level within 0.5 eV of the gap. At 900 K it is still rising at one of those limits."]}, "run_times": {"this_property": ["r²SCAN+SOC single point with band energies, 3 runs (5 atoms, 5×5×5 k-mesh): from 7 s (bands at 8 k-points) to 16 s (bands at 77 k-points) on 4 vCPUs (Intel Xeon), summing to 32 s.", "r²SCAN+SOC single point with band energies (5 atoms, 5×5×5 k-mesh, bands at 88 k-points): 7 s on 16 vCPUs (AMD EPYC).", "Gaussian-process model of a hybrid's correction to the bands, 3 runs: 1 to 2 s each on 4 vCPUs (AMD EPYC), summing to 4 s.", "HSE06+SOC single point with band energies, 2 runs (5 atoms, 54 k-points, light settings): 11 s (bands at 20 k-points) and 18 s (bands at 28 k-points) on 16 vCPUs (AMD EPYC).", "BoltzTraP2, band interpolation and Boltzmann transport (5 atoms, 3 bands, 153 irreducible k-points): 5 s on 4 vCPUs (AMD EPYC).", "BoltzTraP2, band interpolation and search for valleys (5 atoms, 3 bands, 153 irreducible k-points): 3 s on 4 vCPUs (AMD EPYC).", "Together these used 13 vCPU-minutes."]}}